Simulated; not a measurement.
{"reaction": "[Mg(H₂O)₆]²⁺ + H₃SiO₄⁻ ⇌ [Mg(H₃SiO₄)(H₂O)₅]⁺ + H₂O", "what": "Binding of H₃SiO₄⁻, to give Mg(II) with 1 × silicate, at a net charge of +1", "ligand": {"name": "silicate", "as_a_neutral_molecule": "H₄SiO₄", "SMILES_without_its_movable_protons,_and_with_its_donors_numbered": "[O-:1][Si]([O-:2])([O-:3])[O-:4]"}, "about": "An equilibrium in water at 25 °C and infinite dilution, of the sort that decides what wet etches, cleans and polishes dissolve and keep in solution. A complex here has one central atom, and is given in its lowest form found, with whatever number of bound waters that has. Ions and ligands are crossed to fill series, so many of these species would really precipitate, polymerise or react further, or form too slowly to be seen, and none of that is considered.", "series": ["Binding of H₃SiO₄⁻, to give M(II) with 1 × silicate, at a net charge of +1", "Binding of L, with a charge of −1, to give Mg(II) with 1 × L, at a net charge of +1", "Binding of H₃SiO₄⁻, to give Mg(II) with n × silicate, at a net charge of +2 − n"], "method": {"solvent": "There are two models of the water, both inside a continuum. The fuller one gives each solute 12 explicit outer waters, beyond any that are bound to its centre. The other has no outer waters. The continuum has no hydrogen bonds, and hydrates small or highly charged ions too weakly, so without outer waters a reaction that neutralises charge is often too favourable by many powers of ten.", "structures": "The learned potential OrbMol-v2, with a cheap continuum and corrections from DFT, searched the number of bound waters, the donors, the protons' places, the shape and the conformation. The lowest forms were then relaxed in B3LYP-D4 by PySCF, in C-PCM water with SMD's radii, with def2-SVP on H to F, def2-TZVP on heavier atoms (less the main groups' f functions), and diffuse functions on N, chalcogens and halogens. They were ranked by their free energy in ωB97M-V, the main method, less 8 kJ/mol for each bound water, which is our estimate of its gain from outer waters. The lowest was given outer waters, as were any close second and any likely form with one or two more bound waters, which may last only among outer ones. The lowest of those was then taken, by that method and the potential's vibrations, or by DFT's own where those were in doubt. It's used in every method. The model with no outer waters uses the form from which that cluster was begun, which needn't be its own lowest. Except under its clusters, a species is described below as it is with no outer waters.", "outer_waters": "The learned potential searched about 250 arrangements of the outer waters on that form, and B3LYP-D4 relaxed the whole of the likeliest cluster in which the solute keeps its protons and ligands. Its vibrations are from one-sided differences of DFT's forces, less the potential's estimate of their anharmonic error. A solute X has the chemical potential of X(H₂O)₁₂, less that of (H₂O)₁₂ at a twelfth of the liquid's concentration. One minimum so stands for the liquid's many arrangements. Bound waters may come off as it relaxes, which leaves more than 12 outer ones, and those further ones are subtracted at water's own chemical potential. The solute's conformation isn't searched again among the waters, so it may keep an inner hydrogen bond that they would really open. A free ligand, or an ion with only water's ligands, usually has the mean of two or three independent searches. Any CCSD(T) value with outer waters is ωB97M-V's, plus what CCSD(T) changes in the reaction without them, in which each proton is for this counted as H₃O⁺ less H₂O. There is none if a species has another form among the waters.", "free_energies": "All methods share the terms for nuclear motion: a rigid rotor with B3LYP-D4's unscaled harmonic vibrations, from differences of its forces, with Grimme's free-rotor entropy for modes under about 100 cm⁻¹. Small imaginary wavenumbers, which waters' nearly free turns often give, count as real. The terms include the spin's multiplicity and the symmetry number, which for a complex and its clusters is that of its donors on the nearest ideal polyhedron, halved if it's chiral and its ligand isn't. A linear complex has the whole molecule's, if that is larger. Other forms, conformers and orbital degeneracy aren't counted. Solutes are at 1 mol/L, and water is the pure liquid.", "energies": "Final energies are single points by PySCF, in the def2-TZVPD basis with density fitting, in SMD's continuum of water at 25 °C, with SMD18's radii for Br and I and at least 2 Å for each metal. Elements past Kr have def2's scalar-relativistic core potentials, and there is no other relativity, no spin–orbit coupling and no counterpoise correction. The second continuum is C-PCM, with 1.2 times the van der Waals radii (1.32 Å for H, and at least 2.4 Å for metals) and no surface tensions. The values in a vacuum are on the same structures. There most ions with two or more negative charges don't bind their last electrons, which only the basis holds in.", "water": "With outer waters, a water molecule's chemical potential is the step from (H₂O)₁₂ to (H₂O)₁₃, by the means of about 16 searches of each. Without them, it's that of one molecule in the continuum, at 55.34 mol/L.", "properties": "Charges, spins and Wiberg's bond orders are of ωB97M-V's orbitals in SMD, in intrinsic atomic orbitals that are built on the free atoms' Hartree–Fock orbitals. The frontier levels are that calculation's too, where the lowest empty one is often a diffuse state, and the dipole is about the centre of mass.", "tests": "Of 464 species that were searched again with twice the starts, 13 came out over 14 kJ/mol lower with outer waters, which is 2.5 powers of ten in a constant, and 13 as much higher. The largest fall was 25 kJ/mol. Of 925 searches of outer waters on ions that had several, 1 ended over 25 kJ/mol above their middle one, or the lower of two. Such a stray is left out, but wouldn't be noticed in a complex with a ligand, which nearly always has only one. In 189 reactions with no outer waters, ωB97M-V/def2-QZVPPD was 2.9 kJ/mol from the main method on average (4.2% of their free energies' mean size). In 189 reactions with no outer waters, ωB97M-V by Psi4 was 0.9 kJ/mol from the main method on average (1.3% of their free energies' mean size).", "runs": "The runs below include those on rival forms, whose warnings needn't apply to the forms that are used."}, "results": [{"model": "with 12 outer waters", "equation": "[Mg(H₂O)₆]²⁺ + H₃SiO₄⁻ ⇌ [Mg(H₃SiO₄)(H₂O)₅]⁺ + H₂O", "known_error": "Against 553 binding constants that were measured, or follow from measured constants, ωB97M-V's values with 12 outer waters were 2.5 powers of ten off on average (50% of their mean size), with a mean error of +1.8. The other methods' average misses were: PBE0-D3(BJ) 3.3, r²SCAN-D4 2.9, CCSD(T) 2.5 (on 131). Between like-charged cases that differ only in the ion or the ligand, the 2741 changes were off by 67% of their measured mean size, and 92% of the 1754 of a power of ten or more had the right sign. Within one oxidation state, the 2708 changes were off by 67% of their measured mean size, and 92% of the 1736 of a power of ten or more had the right sign. The check of ωB97M-V, whose marks were 2 powers of ten, 50% and 85%, was missed. For the 270 with a ligand that we class, like this one, as binding by one donor, the mean error was +0.3, with a standard deviation of 1.9. For the 137 with this case's charges, the mean error was +1.3, with a standard deviation of 2.0. For the 8 with this ion, the mean error was +4.2, with a standard deviation of 4.9. For the 5 with this ligand, the mean error was −0.6, with a standard deviation of 1.7.", "scatter": "Independent searches of one solute's outer waters scatter by about 6 kJ/mol, which here is a standard deviation of about 1.3 in the value.", "log₁₀ K of binding": {"ωB97M-V": 2.5, "PBE0-D3(BJ)": 1.8, "r²SCAN-D4": 1.1}, "agreement": "The 3 methods agree in sign, and span 1.4, or 56% of ωB97M-V's value. They share the structures and the model of the water, whose errors aren't in that spread."}, {"model": "with no outer waters", "equation": "[Mg(H₂O)₆]²⁺ + H₃SiO₄⁻ ⇌ [Mg(H₃SiO₄)(H₂O)₅]⁺ + H₂O", "known_error": "Against 553 binding constants that were measured, or follow from measured constants, ωB97M-V's values with no outer waters were 9.3 powers of ten off on average (185% of their mean size), with a mean error of +9.3. The other methods' average misses were: PBE0-D3(BJ) 10.0, r²SCAN-D4 10.1, LC-ωPBE-D3(BJ) 10.4, CCSD(T) 9.1 (on 188). Between like-charged cases that differ only in the ion or the ligand, the 2741 changes were off by 121% of their measured mean size, and 93% of the 1754 of a power of ten or more had the right sign. Within one oxidation state, the 2708 changes were off by 120% of their measured mean size, and 93% of the 1736 of a power of ten or more had the right sign. The check of ωB97M-V, whose marks were 2 powers of ten, 50% and 85%, was missed. For the 270 with a ligand that we class, like this one, as binding by one donor, the mean error was +6.9, with a standard deviation of 5.1. For the 137 with this case's charges, the mean error was +7.7, with a standard deviation of 4.2. For the 8 with this ion, the mean error was +10.5, with a standard deviation of 6.7. For the 5 with this ligand, the mean error was +8.7, with a standard deviation of 4.0.", "log₁₀ K of binding": {"ωB97M-V": 7.8, "PBE0-D3(BJ)": 8.3, "r²SCAN-D4": 8.3, "LC-ωPBE-D3(BJ)": 8.0}, "agreement": "The 4 methods agree in sign, and span 0.5, or 6% of ωB97M-V's value. They share the structures and the model of the water, whose errors aren't in that spread.", "in_another_continuum": {"ωB97M-V in C-PCM": 13.8}}], "free_energy's_parts_kJ_per_mol": {"ωB97M-V energy in a vacuum": -892.8, "ωB97M-V SMD solvation": 819.0, "B3LYP-D4 nuclear motion, with spin and symmetry": 29.2, "total with no outer waters": -44.6, "ωB97M-V change to the model with outer waters": 30.3, "total with 12 outer waters": -14.2}, "species": [{"species": "[Mg(H₂O)₆]²⁺", "spin": "singlet", "coordination_number": 6, "shape": "octahedral", "bonds_to_the_centre": [{"donor": "H₂O", "B3LYP-D4_lengths_Å": [2.085, 2.085, 2.086, 2.086, 2.086, 2.086], "ωB97M-V_bond_orders": [0.09, 0.09, 0.09, 0.09, 0.09, 0.09]}], "ωB97M-V_charges_e": {"Mg": 1.67, "H₂O, on average": 0.06}, "most_positive_proton": {"on": "O", "ωB97M-V_charge_e": 0.436, "B3LYP-D4_bond_length_Å": 0.97}, "ωB97M-V_levels_eV": {"highest filled": -12.231, "lowest empty": 0.372}, "ωB97M-V_dipole_D": 0.16, "ωB97M-V_SMD_solvation_energy_kJ_per_mol": -878.1, "B3LYP-D4_zero_point_energy_kJ_per_mol": 380.1, "B3LYP-D4_symmetric_stretch_of_the_bonds_to_the_centre_cm⁻¹": 332, "symmetry_number": 24, "searched": {"relaxations by the learned potential": 264, "constitutions ranked by DFT": 9, "forms that DFT began to relax": 6}, "other_forms": [{"form": "[Mg(H₂O)₅]²⁺", "spin": "singlet", "shape": "trigonal bipyramidal", "donors": {"H₂O": 5}, "free_energy_above_it_with_no_outer_waters_kJ_per_mol": {"ωB97M-V": 18.7, "PBE0-D3(BJ)": 16.6, "r²SCAN-D4": 20.1, "LC-ωPBE-D3(BJ)": 15.7}}], "its_clusters_with_outer_waters": [{"hydrogen_bonds_given_to_the_outer_waters": 10, "hydrogen_bonds_taken_from_them": 3, "ωB97M-V_charge_on_them_e": 0.54, "B3LYP-D4_bonds_to_the_centre_Å": {"H₂O": [2.044, 2.091, 2.097, 2.108, 2.116, 2.134]}, "ωB97M-V_chemical_potential_less_that_with_no_outer_waters_kJ_per_mol": -10.9}, {"hydrogen_bonds_given_to_the_outer_waters": 11, "hydrogen_bonds_taken_from_them": 4, "ωB97M-V_charge_on_them_e": 0.52, "B3LYP-D4_bonds_to_the_centre_Å": {"H₂O": [2.077, 2.101, 2.101, 2.102, 2.118, 2.119]}, "ωB97M-V_chemical_potential_less_that_with_no_outer_waters_kJ_per_mol": -5.4}, {"hydrogen_bonds_given_to_the_outer_waters": 11, "hydrogen_bonds_taken_from_them": 4, "ωB97M-V_charge_on_them_e": 0.55, "B3LYP-D4_bonds_to_the_centre_Å": {"H₂O": [2.08, 2.086, 2.103, 2.107, 2.119, 2.124]}, "ωB97M-V_chemical_potential_less_that_with_no_outer_waters_kJ_per_mol": -5.2}]}, {"species": "H₃SiO₄⁻", "spin": "singlet", "the_ligands'_movable_protons_are_on": {"O": 3}, "most_positive_proton": {"on": "O", "ωB97M-V_charge_e": 0.409, "B3LYP-D4_bond_length_Å": 0.968}, "ωB97M-V_most_negative_donor's_charge_e": -1.24, "ωB97M-V_levels_eV": {"highest filled": -9.673, "lowest empty": 0.75}, "ωB97M-V_dipole_D": 2.56, "ωB97M-V_SMD_solvation_energy_kJ_per_mol": -328.1, "B3LYP-D4_zero_point_energy_kJ_per_mol": 118.1, "symmetry_number": 3, "searched": {"relaxations by the learned potential": 176, "constitutions ranked by DFT": 1, "forms that DFT began to relax": 5}, "its_clusters_with_outer_waters": [{"hydrogen_bonds_given_to_the_outer_waters": 3, "hydrogen_bonds_taken_from_them": 6, "ωB97M-V_charge_on_them_e": -0.26, "ωB97M-V_chemical_potential_less_that_with_no_outer_waters_kJ_per_mol": -28.3}, {"hydrogen_bonds_given_to_the_outer_waters": 3, "hydrogen_bonds_taken_from_them": 6, "ωB97M-V_charge_on_them_e": -0.26, "ωB97M-V_chemical_potential_less_that_with_no_outer_waters_kJ_per_mol": -24.0}, {"hydrogen_bonds_given_to_the_outer_waters": 3, "hydrogen_bonds_taken_from_them": 6, "ωB97M-V_charge_on_them_e": -0.25, "ωB97M-V_chemical_potential_less_that_with_no_outer_waters_kJ_per_mol": -29.5}]}, {"species": "[Mg(H₃SiO₄)(H₂O)₅]⁺", "spin": "singlet", "coordination_number": 6, "shape": "octahedral", "opposite_each_other": ["H₂O and H₂O", "H₂O and H₂O", "H₂O and O of H₃SiO₄"], "bonds_to_the_centre": [{"donor": "O of H₃SiO₄", "B3LYP-D4_lengths_Å": [1.989], "ωB97M-V_bond_orders": [0.12]}, {"donor": "H₂O", "B3LYP-D4_lengths_Å": [2.105, 2.109, 2.109, 2.121, 2.14], "ωB97M-V_bond_orders": [0.09, 0.09, 0.09, 0.09, 0.09]}], "ωB97M-V_charges_e": {"Mg": 1.66, "H₃SiO₄": -0.82, "H₂O, on average": 0.03}, "the_ligands'_movable_protons_are_on": {"O": 3}, "most_positive_proton": {"on": "O", "ωB97M-V_charge_e": 0.432, "B3LYP-D4_bond_length_Å": 0.97}, "ωB97M-V_levels_eV": {"highest filled": -10.547, "lowest empty": 0.391}, "ωB97M-V_dipole_D": 14.71, "ωB97M-V_SMD_solvation_energy_kJ_per_mol": -356.4, "B3LYP-D4_zero_point_energy_kJ_per_mol": 446.1, "symmetry_number": 4, "searched": {"relaxations by the learned potential": 660, "constitutions ranked by DFT": 40, "forms that DFT began to relax": 12}, "other_forms": [{"form": "[Mg(H₃SiO₄)(H₂O)₄]⁺", "spin": "singlet", "shape": "trigonal bipyramidal", "donors": {"O of H₃SiO₄": 1, "H₂O": 4}, "the_ligands'_movable_protons_are_on": {"O": 3}, "free_energy_above_it_with_no_outer_waters_kJ_per_mol": {"ωB97M-V": 3.7, "PBE0-D3(BJ)": 1.5, "r²SCAN-D4": 5.9, "LC-ωPBE-D3(BJ)": 0.2}}, {"form": "[Mg(H₃SiO₄)(H₂O)₄]⁺", "spin": "singlet", "shape": "octahedral", "donors": {"OH of H₃SiO₄": 1, "O of H₃SiO₄": 1, "H₂O": 4}, "the_ligands'_movable_protons_are_on": {"O, bound to the centre": 1, "O": 2}, "free_energy_above_it_with_no_outer_waters_kJ_per_mol": {"ωB97M-V": 14.3, "PBE0-D3(BJ)": 14.4, "r²SCAN-D4": 17.6, "LC-ωPBE-D3(BJ)": 9.3}}], "B3LYP-D4_harmonic_wavenumbers_cm⁻¹": "73i 42 76 84 93 104 118 131 134 143 145 167 169 176 185 212 226 230 248 259 266 283 291 302 302 312 321 350 364 367 382 390 394 469 472 479 495 506 509 684 740 772 786 812 853 885 900 1060 1573 1579 1582 1599 1604 3475 3544 3762 3766 3767 3806 3808 3810 3814 3816 3836 3840 3841", "B3LYP-D4_atoms_Å": "Mg 0.000 0.000 0.000; O 1.966 0.180 0.239; Si 2.854 1.475 0.093; O 2.692 2.243 -1.378; O 2.277 2.593 1.186; O 4.480 1.262 0.268; O 0.211 -1.740 -1.165; O -0.316 1.654 1.289; O 0.019 1.300 -1.699; O -2.072 -0.117 -0.374; O -0.298 -1.266 1.660; H 0.902 1.704 -1.843; H -0.465 -1.972 -1.821; H -1.022 2.287 1.084; H -2.512 0.634 -0.804; H -0.648 -2.161 1.527; H 2.617 3.500 1.157; H 3.255 1.946 -2.108; H 4.778 0.648 0.956; H 1.064 -1.881 -1.605; H -2.658 -0.380 0.353; H -0.254 0.946 -2.559; H 0.508 2.184 1.382; H -0.746 -0.924 2.449", "its_clusters_with_outer_waters": [{"hydrogen_bonds_given_to_the_outer_waters": 11, "hydrogen_bonds_taken_from_them": 5, "ωB97M-V_charge_on_them_e": 0.34, "B3LYP-D4_bonds_to_the_centre_Å": {"O of H₃SiO₄": [2.01], "H₂O": [2.106, 2.107, 2.125, 2.136, 2.176]}, "ωB97M-V_chemical_potential_less_that_with_no_outer_waters_kJ_per_mol": -13.2}], "the_first_cluster's_B3LYP-D4_atoms_Å": "Mg 0.000 0.000 0.000; O 1.968 0.320 0.254; Si 2.766 1.672 -0.019; O 2.623 2.143 -1.616; O 2.038 2.880 0.839; O 4.372 1.591 0.295; O 0.070 -1.596 -1.402; O -0.354 1.624 1.341; O -0.068 1.372 -1.687; O -2.089 -0.149 -0.223; O -0.029 -1.449 1.529; H 0.817 1.767 -1.854; H -0.347 -1.313 -2.248; H -1.224 2.073 1.223; H -2.634 0.536 0.217; H -0.727 -2.117 1.389; H 2.266 3.830 0.662; H 2.957 1.464 -2.266; H 4.713 0.885 0.901; H 0.982 -1.896 -1.645; H -2.459 -1.023 -0.007; H -0.296 0.855 -2.499; H 0.365 2.291 1.246; H -0.173 -1.054 2.421; O -0.238 0.192 3.711; H -1.078 0.237 4.191; H -0.321 0.853 2.984; O 2.666 -2.203 -1.973; H 2.915 -3.050 -2.372; H 2.996 -2.228 -1.038; O 3.456 0.149 -3.222; H 3.033 0.159 -4.094; H 3.179 -0.706 -2.811; O -2.919 2.315 0.738; H -2.848 2.722 -0.159; H -3.612 2.796 1.214; O 2.686 5.434 0.243; H 2.741 5.326 -0.740; H 1.959 6.056 0.393; O 2.917 4.746 -2.396; H 2.160 4.987 -2.951; H 2.794 3.786 -2.192; O 3.261 -1.881 0.652; H 2.729 -2.459 1.219; H 2.721 -1.024 0.551; O 5.253 -0.458 1.862; H 4.618 -1.116 1.482; H 6.132 -0.763 1.591; O -1.042 -0.323 -3.586; H -0.760 -0.379 -4.511; H -1.956 0.066 -3.592; O -1.901 -2.963 0.069; H -2.202 -3.866 -0.109; H -1.210 -2.766 -0.600; O -3.427 0.963 -3.414; H -3.123 1.718 -2.856; H -4.073 0.491 -2.867; O -2.307 2.950 -1.828; H -1.416 2.525 -1.773; H -2.162 3.836 -2.192"}], "run_times": ["a search by a learned potential (OrbMol-v2, with a cheap continuum), with single points by B3LYP-D4 in C-PCM water in PySCF, 3 runs (3 to 22 atoms): 18 to 225 s each on 8 vCPUs (AMD EPYC).", "relaxation of the likeliest forms by B3LYP-D4 in C-PCM water, in PySCF, 5 runs (16 to 27 atoms): 117 to 797 s each on 8 vCPUs (AMD EPYC).", "a search by a learned potential (OrbMol-v2, with a cheap continuum), with single points and forces by B3LYP-D4 in C-PCM water in PySCF (22 atoms): 144 s on 8 vCPUs (Intel Xeon).", "relaxation of the likeliest forms by B3LYP-D4 in C-PCM water, in PySCF, 2 runs (3 to 8 atoms): 17 to 177 s each on 4 vCPUs (AMD EPYC).", "vibrations by B3LYP-D4 in C-PCM water, in PySCF, 2 runs (3 to 8 atoms): 5 to 91 s each on 4 vCPUs (AMD EPYC).", "def2-TZVPD single points in PySCF, in four functionals in SMD water, and in ωB97M-V also in C-PCM and a vacuum, 15 runs (3 to 24 atoms): 11 to 1,054 s each on 4 vCPUs (AMD EPYC, Intel Xeon).", "vibrations by B3LYP-D4 in C-PCM water, in PySCF, 5 runs (16 to 24 atoms): 158 to 814 s each on 16 vCPUs (AMD EPYC, Intel Xeon).", "a search of outer waters by a learned potential (OrbMol-v2, with a cheap continuum), 7 runs (44 to 60 atoms): 609 to 1,400 s each on 32 vCPUs (AMD EPYC, Intel Xeon).", "relaxation with outer waters by B3LYP-D4 in C-PCM water, in PySCF, 7 runs (44 to 60 atoms): 348 to 822 s each on 16 vCPUs (AMD EPYC, Intel Xeon).", "vibrations with outer waters by B3LYP-D4 in C-PCM water, in PySCF, 12 runs (44 to 60 atoms): 1,371 to 2,792 s each on 32 vCPUs (AMD EPYC, Intel Xeon).", "def2-TZVPD single points in PySCF, in three functionals in SMD water, 6 runs (44 to 55 atoms): 546 to 1,024 s each on 16 vCPUs (AMD EPYC, Intel Xeon).", "a search by a learned potential (OrbMol-v2, with a cheap continuum), with single points by B3LYP-D4 in C-PCM water in PySCF (27 atoms): 314 s on 16 vCPUs (AMD EPYC).", "a search by a learned potential (OrbMol-v2, with a cheap continuum), with single points and forces by B3LYP-D4 in C-PCM water in PySCF, 2 runs (27 atoms): 301 to 321 s each on 16 vCPUs (AMD EPYC).", "def2-TZVPD single points in PySCF, in three functionals in SMD water (60 atoms): 950 s on 32 vCPUs (AMD EPYC)."]}